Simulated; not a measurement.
{"formula": "YCo2GaC", "space_group": "Cmcm", "property": "Bader charges", "method": {"name": "r²SCAN, with Bader's analysis of the density", "program": "our DFT code", "known_error": "In our tests on over 100 crystals, our DFT code's and VASP's mean charges of an element differed by 0.01 e in the median, and by about 0.3 e at most, in perchlorates, where our DFT code's match a calculation with all the electrons."}, "notes": ["A Bader charge is not an oxidation state: in a salt it's usually smaller, and in an alloy it also counts how the atoms share the space.", "Our own script averages the atoms' charges, and gives any maximum of the density on a bond between two like atoms of a non-metal or metalloid to those atoms.", "Electrons between the atoms, as in an electride, count as an atom's unless the density has a maximum there.", "The remaining notes are on the crystal's structure and ground state.", "r²SCAN puts the magnetic metals Cr, Fe and Co too low in energy beside many of their compounds, so one that has been made can seem unstable, most of all where that element is among its competing phases."], "caution": "The crystal's structure or ground state is in some doubt; see the notes after the results.", "structure": {"cell": {"a": 3.804, "b": 10.524, "c": 6.824}, "sites": [["Y", "4c", 0, 0.4485, 0.25], ["Co", "8f", 0, 0.1602, 0.0617], ["Ga", "4c", 0, 0.7294, 0.25], ["C", "4a", 0, 0, 0]], "relaxed_in": "r²SCAN", "starting_structure": "a calculated one from the Alexandria database"}, "values": {"mean_charges_e": {"Y": 1.83, "Co": -0.17, "Ga": -0.2, "C": -1.29}, "mean_basin_volumes_Å3": {"Y": 13.8, "Co": 13.3, "Ga": 15.1, "C": 12.8}}, "ground_state": {"method": "r²SCAN", "program": "our DFT code", "energy_above_hull_meV_per_atom": 39, "magnetic_order": "antiferromagnetic"}, "notes_on_the_results": {"notes": ["The remaining notes are on the crystal's structure and ground state.", "DFT often gives a metal weak moments that the real one lacks, so this one's may not be real."]}, "run_times": {"this_property": ["Our DFT code, r²SCAN single point with Bader charges (20 atoms, 400 k-points, spin-polarised): 65 s on 16 vCPUs (AMD EPYC)."]}}